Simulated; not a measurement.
{"formula": "SrAsH", "space_group": "P2_1/m", "property": "relaxed structure and formation energy", "method": {"name": "r²SCAN", "program": "dft", "known_error": "On compounds other than oxides and halides in our tests, it missed measured formation enthalpies by 0.06 eV per atom and volumes by 1.6% on average. Its competing phases and elements may have used any of our builds. Put on one zero, their energies agreed within 0.13 meV per atom in nine of ten, but about one magnetic run in fifty ended in another state."}, "notes": ["A learned potential took the relaxation's first steps, and DFT finished it. No distortion of lower symmetry was looked for, except any that an order of spins or orbitals brings, so the crystal may be unstable against one.", "The hull is built from a list of measured and predicted phases of these elements, in the same method. Most of those were relaxed by a learned potential and then loosely by DFT, which in a few left the potential's cell as it was.", "The formation energy leaves out zero-point energy, which matters with so much hydrogen.", "The formation energy is relative to fcc Sr (ferromagnetic in r²SCAN, unlike the real metal; the moments lower that metal by about 8 meV per Sr atom), black As (not its usual form) and H₂ molecules.", "Our list of phases has no other structure of this formula, so none was compared."], "values": {"formation_energy_eV_per_atom": -0.877, "energy_above_hull_meV_per_atom": 0, "cohesive_energy_eV_per_atom": 3.21, "band_gap_eV": 0.91, "gap_is_direct": false, "least_direct_gap_eV": 1.05, "density_g_per_cm3": 4.04, "volume_Å3_per_atom": 22.39, "magnetic_order": "none", "dimensions_of_bonding": 3, "is_polar": false, "nearest_neighbours_Å": {"As–H": 1.54, "Sr–H": 2.73}, "neighbours": {"Sr": "3 H (2 at 2.73 and 1 at 2.75 Å) and 6 As at 3.21 to 3.27 Å", "As": "1 H at 1.54 Å and 6 Sr at 3.21 to 3.27 Å", "H": "1 As at 1.54 Å and 3 Sr (2 at 2.73 and 1 at 2.75 Å)"}, "lowest_mixture_of_other_formulas": [{"formula": "SrAs", "space_group": "P-62m", "share_of_atoms": 0.667, "formation_energy_eV_per_atom": -1.291, "structure_is_from": "the Materials Project"}, {"formula": "H2", "share_of_atoms": 0.333}], "energy_above_that_mixture_meV_per_atom": -16}, "structure": {"cell": {"a": 4.382, "b": 4.775, "c": 6.473, "beta": 97.34}, "sites": [["Sr", "2e", 0.2409, 0.25, 0.2534], ["As", "2e", 0.2669, 0.25, 0.7606], ["H", "2e", 0.9634, 0.25, 0.6113]], "relaxed_in": "r²SCAN", "before_relaxation": {"source": "a calculated one from the Alexandria database", "space_group": "P2_1/m", "cell": {"a": 4.377, "b": 4.795, "c": 6.481, "beta": 97.81}, "sites": [["Sr", "2e", 0.2396, 0.25, 0.2545], ["As", "2e", 0.2691, 0.25, 0.7621], ["H", "2e", 0.9579, 0.25, 0.6094]]}}, "notes_on_the_results": {"notes": ["Through its 3 H, Sr shares edges with 2 Sr, and corners with 2 Sr (Sr–H–Sr 122°). That count leaves out As.", "The relaxed crystal is itself among the listed phases, one from OQMD.", "No moments survive from a start with parallel spins.", "The band gap is indirect, from Γ to a point near k = (0.5, 0.42, 0). The least direct gap lies at Γ. Here k is in the reciprocal axes of the conventional cell.", "At its size, the gap in r²SCAN is typically 20 to 40% too narrow, by our tests, and can be under half the real one."]}, "run_times": {"relaxation_and_ground_state": ["The learned potential PET-MAD, first guess at the structure, which DFT may not use (6 atoms): 11 s on 4 vCPUs (AMD EPYC).", "r²SCAN single point, 2 runs (6 atoms): 8 s (72 k-points, spin-polarised) and 8 s (280 k-points) on 4 vCPUs (Intel Xeon).", "r²SCAN relaxation (6 atoms, 72 k-points, 5 steps): 9 s on 4 vCPUs (Intel Xeon).", "r²SCAN single point with band energies, 2 runs (6 atoms, 72 k-points): 5 s (bands at 19 k-points) and 9 s (bands at 159 k-points) on 4 vCPUs (Intel Xeon).", "Together these used 3.3 vCPU-minutes."]}}